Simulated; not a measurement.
{"formula": "Dy4GaSbS9", "space_group": "Aea2", "property": "a calculation that gave no result", "of": "a U for most anions' p and metals' d shells, and the gap", "method": {"name": "ACBN0, starting from the crystal as relaxed in r²SCAN", "program": "Octopus 16.4", "in_general": "ACBN0 gives most anions' p shells and most metals' filled or filling d shells a U, from their Hartree–Fock energy, self-consistently in PBEsol without spin–orbit coupling. Its orbitals aren't orthogonalised, which can change gaps by 1 eV. A magnet starts from its ground state's order, and its orbitals' states aren't searched. On 67 crystals, four magnetic, our tests missed measured gaps by 0.5 eV on average, and by up to 2.4. Our own scripts read the gaps from them.", "caveats": ["Our PAW files hold the 4f electrons of Dy in the core, as those of a trivalent ion, so its 4f moments and levels are left out unless a method treats that shell by name."]}, "notes": ["Its times may leave out other runs that it had begun."], "structure": {"cell": {"a": 13.488, "b": 13.842, "c": 14.099}, "sites": [["Dy", "8b", 0.0995, 0.1716, 0], ["Dy", "8b", 0.1039, 0.1093, 0.4534], ["Dy", "8b", 0.1865, 0.1659, 0.719], ["Dy", "8b", 0.1883, 0.3902, 0.4919], ["Ga", "8b", 0.0903, 0.3947, 0.2272], ["Sb", "8b", 0.1141, 0.4204, 0.7634], ["S", "4a", 0, 0, 0.0081], ["S", "4a", 0, 0, 0.6341], ["S", "8b", 0.014, 0.1928, 0.8197], ["S", "8b", 0.0695, 0.254, 0.575], ["S", "8b", 0.0819, 0.0945, 0.257], ["S", "8b", 0.0996, 0.4093, 0.9366], ["S", "8b", 0.1886, 0.3005, 0.1322], ["S", "8b", 0.1968, 0.4866, 0.316], ["S", "8b", 0.2442, 0.2321, 0.3873], ["S", "8b", 0.2464, 0.0578, 0.0713]], "relaxed_in": "r²SCAN", "starting_structure": "a measured one from the Crystallography Open Database"}, "notes_on_the_results": {"notes": ["The calculation was stopped at our limit on time or memory, which doesn't show that ACBN0 fails here."]}, "run_times": {"this_calculation": ["Octopus, PBEsol ACBN0 self-consistent DFT+U ground state, unfinished (60 atoms, 2×2×2 k-mesh, 58×58×80 real-space grid): 9.8 h on 60 vCPUs (Intel Xeon)."]}}